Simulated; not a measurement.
{"formula": "NaInNpBr6", "space_group": "P-31c", "property": "Mössbauer parameters", "of": {"nucleus": "237Np"}, "method": {"name": "r²SCAN", "program": "dft", "known_error": "In our tests its isomer shifts missed 6 measured ones by 6 mm/s on average, of a range of 92."}, "notes": ["The parameters are for atoms at rest. They are calculated with harder PAW data than usual. Velocities are for the γ ray of 59.54 keV. They are calculated without the U, on the structure and in the magnetic order that r²SCAN+U gave. The coupling is eQVzz, for the ground level's tabulated quadrupole moment Q of +3886 mb (Stone, IAEA, INDC(NDS)-0833, 2021).", "The isomer shift is against NpAl₂, from the density at the nucleus by a straight line that is fitted to the measured shifts of 6 sites. So few sites, of which only one is in a metal, make the known error itself unsure. The one of Np(VI) was missed by 16 mm/s when it was left out of the fit. We haven't compared this nucleus's calculated couplings with measured ones.", "Spin–orbit coupling is left out, which can move the gradients at and beside In and Np. In our tests it moved some heavy elements' by next to nothing, and Bi's in Bi₂Se₃ by over half.", "The gradients are those of the magnetic state, whose order, uneven filling of the orbitals or slight distortion can give a site a gradient or an asymmetry that the structure's symmetry forbids.", "The remaining notes are on the crystal's structure and ground state.", "The ground state's moments on neptunium are the spins alone, without the orbital moments that spin–orbit coupling brings. The real moments on neptunium, and their order, may be quite different, or they may vanish.", "r²SCAN+U can choose the wrong magnetic order, or give one to a crystal that really has none."], "caution": "The crystal's structure or ground state is in some doubt; see the notes after the results.", "structure": {"cell": {"a": 7.438, "c": 13.799}, "sites": [["Na", "2c", "1/3", "2/3", 0.25], ["In", "2b", 0, 0, 0], ["Np", "2d", "2/3", "1/3", 0.25], ["Br", "12i", 0.0191, 0.3707, 0.6337]], "relaxed_in": "r²SCAN+U (U = 1 eV on Np)", "starting_structure": "a calculated one from the Alexandria database"}, "values": {"sites": {"Np": {"isomer_shift_mm_per_s": -1, "quadrupole_coupling_mm_per_s": null}}}, "ground_state": {"method": "r²SCAN+U", "program": "dft", "energy_above_hull_meV_per_atom": 109, "magnetic_order": "antiferromagnetic", "kind_of_order_is_decided_in_this_method": false}, "notes_on_the_results": {"notes": ["At Np the calculation gives a quadrupole coupling eQVzz of −0.58 mm/s, from Vzz = −0.30 along c and η = 0, with Vzz in 10²¹ V/m².", "No quadrupole coupling is given as a value, since the f shell may be partly filled, and this calculation can't be relied on for which of its orbitals are filled.", "No hyperfine field is given, since at Np it usually comes mostly from the 5f electrons' orbital moment, which needs spin–orbit coupling.", "The remaining notes are on the crystal's structure and ground state.", "The magnetic order is undecided, since the lowest states are too close to rank with confidence. The spins lie 7.4 Å or more apart and hardly couple, so they would be paramagnetic at all but the lowest temperatures.", "The gap depends on the order: in r²SCAN+U and on the same k-points, another state, with a net moment of 3.0 μB per formula unit, has a gap that is 0.08 eV narrower.", "The electrons with a U may settle in several states, and this is the lowest that a search found in this cell."]}, "run_times": {"this_property": ["r²SCAN single point (18 atoms, 18 k-points, spin-polarised): 2.4 min on 4 vCPUs (Intel Xeon).", "r²SCAN single point (18 atoms, 75 k-points, spin-polarised): 78 s on 16 vCPUs (Intel Xeon).", "r²SCAN single point with electric field gradients (18 atoms, 75 k-points, spin-polarised, 800 eV cutoff): 3.5 min on 16 vCPUs (Intel Xeon).", "Together these used 87 vCPU-minutes."]}}